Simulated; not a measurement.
{"formula": "Ac2PuH8", "space_group": "Immm", "property": "band gap", "method": {"name": "HSE06, without phonons or spin–orbit coupling", "program": "dft", "known_error": "In our tests HSE06 closed several narrow gaps, of up to 0.3 eV, and an optical one of 0.75 eV. A zero can also be false where the real crystal has a lower symmetry."}, "notes": ["The remaining notes are on the crystal's structure and ground state.", "A partly filled 5f shell has several states in r²SCAN, and a calculation can end in one that is up to 0.1 eV per atom above the lowest, with another gap and another ranking of the magnetic orders.", "r²SCAN puts the filled 5f levels of plutonium too high and the empty ones too low, so the real gap may be much wider than r²SCAN's.", "r²SCAN can choose the wrong magnetic order, or give one to a crystal that really has none."], "caution": "Some of these results are doubtful; see the notes after them.", "values": {"band_gap_eV": 0.0}, "structure": {"cell": {"a": 4.079, "b": 5.623, "c": 12.129}, "sites": [["Ac", "4i", 0, 0, 0.3294], ["Pu", "2a", 0, 0, 0], ["H", "4h", 0, 0.2561, 0.5], ["H", "4j", 0.5, 0, 0.1733], ["H", "8l", 0, 0.2523, 0.1515]], "relaxed_in": "r²SCAN", "starting_structure": "a calculated one from the Alexandria database"}, "ground_state": {"method": "r²SCAN", "program": "dft", "energy_above_hull_meV_per_atom": 37, "band_gap_eV": 0.14, "band_gap_with_spin_orbit_eV": 0.0, "magnetic_order": "antiferromagnetic"}, "notes_on_the_results": {"notes": ["HSE06 closes the semilocal gap, though in our runs on magnetic salts it nearly always widened so narrow a gap, so its electrons may have settled in another state.", "HSE06's state is the lower of two that were found with the d or f orbitals filled differently, by 2 meV per atom.", "The remaining notes are on the crystal's structure and ground state.", "The ground state's moments on plutonium are the spins alone, without the orbital moments that spin–orbit coupling brings. The real moments on plutonium, and their order, may be quite different, or they may vanish."]}, "run_times": {"this_property": ["HSE06 single point with band energies, 2 runs (22 atoms, 25 k-points, bands at 8 k-points, spin-polarised): 11 to 16 min each on 32 vCPUs (Intel Xeon).", "PBEsol+U single point, 3 runs (22 atoms, 15 k-points, spin-polarised): 9 to 56 s each on 4 vCPUs (Intel Xeon), summing to 77 s.", "PBEsol+U search for the lowest filling of the orbitals (22 atoms, 15 k-points, spin-polarised, light settings): 69 s on 4 vCPUs (Intel Xeon).", "Together these used 15 vCPU-hours."]}}